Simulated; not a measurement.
{"reaction": "Zn(acac)2(OH2) → Zn(acac)2 + H2O", "what": "Loss of OH2 from bis(acetylacetonato)(aqua)zinc as a neutral molecule, in the gas", "ligands": {"acac": "acetylacetonato", "OH2": "aqua"}, "about": "Each species is calculated as one uncharged molecule in vacuum, in its lowest form found, whatever its form in a real solid, liquid or vapour. Molecules are chosen to fill series, and some have never been made.", "series": ["Loss of L from Zn(acac)2L as a neutral molecule, in the gas", "Loss of OH2 from Zn(OH2)Z2 as a neutral molecule, in the gas"], "method": {"program": "The DFT code, in Gaussian basis sets, with all electrons and scalar relativity (X2C).", "structures": "Shapes, conformers and spins were searched with the learned potential OrbMol-v2. The lowest few of each spin were then relaxed in PBE0-D3(BJ), which also gave the harmonic vibrations. That used x2c-TZVPPall on C and H, and the energies' basis on other atoms.", "energies": "Single points on those structures, each with a search for lower electronic states, in x2c-TZVPPall (quadruple zeta from K on) with added diffuse functions, and with no counterpoise correction. Open shells are unrestricted, and so is a singlet where that lowers it. Each species has the spin that is lowest in ωB97M-V, which is the main method. ωB97M(2) is a double hybrid.", "CCSD(T)": "On restricted Hartree–Fock orbitals, in x2c-TZVPPall, plus MP2's change on going to x2c-QZVPPall with added diffuse functions. Hf to Hg instead have cc-pwCVTZ-PP and cc-pwCVQZ-PP, with core potentials. The valence is correlated, with any shells just under it, and the rest is frozen. It isn't extrapolated to a complete basis.", "thermal_terms": "An ideal gas at 1 bar, of rigid rotors with PBE0-D3(BJ)'s unscaled harmonic vibrations. The entropy of modes under about 100 cm⁻¹ is damped by Grimme's formula. Only one conformer counts, so entropies and free energies of floppy molecules are rough. All the methods share these terms, and the spin–orbit shift.", "charges_and_bond_orders": "Intrinsic charges and spin populations come from the DFT code's own form of intrinsic atomic orbitals, and bond orders are Wiberg–Mayer indices in similar orbitals.", "spin_orbit_coupling": "Only degenerate radicals' first-order lowering is counted, from their PBE0 orbitals, or for a free atom from the DFT code's built-in PBE atom."}, "check_against_measurements": "This reaction counts as unchecked, as the check had too few cases like it. On 25 measured binding enthalpies of neutral ligands (mostly CO on transition metals, and amines and ethers on group 13), ωB97M-V is off by a mean of 13 kJ/mol (12%), and misses the marks that were set beforehand.", "check_of_the_search": "Of 139 random reactions that were searched again, with 2.5 times the effort and other random starts, 0 of 263 species and 2 of 32 saddles came out over 4 kJ/mol lower. The largest fall in a barrier was 41 kJ/mol (13%). The reaction enthalpies moved by a mean of 0.1 kJ/mol (0.04%). That leaves out 1 whose repeat hadn't ended.", "products_less_reactants": {"enthalpy_at_298_K_kJ_per_mol": {"ωB97M-V": 22.2, "PBE0-D3(BJ)": 22.9, "r²SCAN-D4": 24.3, "ωB97M(2)": 22.1, "CCSD(T)": 23.1}, "agreement": "The 5 values agree on its sign. They span 2 kJ/mol, or 10% of ωB97M-V's.", "its_parts_kJ_per_mol": {"ωB97M-V electronic energy": 29.0, "spin–orbit shift": 0.0, "PBE0-D3(BJ) zero-point energy": -8.4, "heating to 298 K": 1.6}, "PBE0-D3(BJ)_entropy_at_298_K_J_per_mol_K": 121, "ωB97M-V_Gibbs_energy_at_1_bar_kJ_per_mol": {"298 K": -14, "500 K": -40, "700 K": -65}, "D3(BJ)_dispersion's_part_of_PBE0's_value_kJ_per_mol": 8.3}, "the_broken_bond_in_PBE0-D3(BJ)": {"ligand": "OH2", "binds": "not bonded to the centre", "distances_Å": {"Zn–O": 3.646}, "bond_order": 0.0, "ligand's_intrinsic_charge_e": -0.06, "ligand's_Bader_charge_e": -0.02, "electronic_energy_to_part_the_unrelaxed_fragments_kJ_per_mol": 32, "their_relaxation_afterwards_kJ_per_mol": {"the rest": -2, "the ligand": 0}}, "ceilings_on_the_rate": {"method": "A rough ceiling, as no path was searched: the equilibrium constant, times the rate at which the two products would rejoin if every collision of hard spheres 5 Å across did so, and at most kT/h. A barrier to rejoining, a change of spin or the need to line up makes the real rate lower, perhaps by powers of ten. It's the forward rate alone, in the high-pressure limit, so a small molecule at a reactor's pressure can be far slower, and a surface far faster. The rates aren't checked against measurements, and an error of 10 kJ/mol changes one 8-fold at 300 °C. The methods share their entropies, whose error can be tenfold too, and isn't in the spread.", "200 °C": "In every method it's at the cap that kT/h sets, 10^13.0 per s, so the energies don't limit it.", "300 °C": "In every method it's at the cap that kT/h sets, 10^13.1 per s, so the energies don't limit it.", "400 °C": "In every method it's at the cap that kT/h sets, 10^13.1 per s, so the energies don't limit it."}, "species": [{"species": "Zn(acac)2(OH2)", "name": "bis(acetylacetonato)(aqua)zinc", "formula": "C10H16O5Zn", "spin": "singlet", "starts_relaxed": {"by the learned potential": 48, "by DFT, until clearly higher": 4}, "in_PBE0-D3(BJ)": {"bonds_to_the_centre": [{"ligand": "acac", "count": 2, "binds": "by 2 of its 2 possible donor atoms", "distances_Å": {"Zn–O": [1.928, 1.949]}, "sum_of_those_bonds'_orders": 0.42, "ligand's_intrinsic_charge_e": -0.74}, {"ligand": "OH2", "count": 1, "binds": "not bonded to the centre", "distances_Å": {"Zn–O": 3.646}, "bond_order": 0.0, "ligand's_intrinsic_charge_e": -0.06}], "angles_degrees": {"O–Zn–O": [97, 109, 116, 120]}, "centre's_charge_e": {"intrinsic": 1.53, "Bader": 1.39}, "dipole_moment_D": 2.6, "highest_filled_level_eV": -6.91, "orbital_gap_eV": 5.39, "zero_point_energy_kJ_per_mol": 657.6, "entropy_at_298_K_J_per_mol_K": 624, "strongest_harmonic_infrared_bands_[cm⁻¹,km/mol]": [[515, 213], [1447, 534], [1503, 365], [1578, 996], [1639, 1225]], "atoms_Å": "Zn 0.000 0.000 0.000; C -3.230 1.568 2.157; C -2.356 1.187 1.001; O -1.287 0.582 1.313; C -2.767 1.520 -0.296; C -2.075 1.252 -1.480; C -2.634 1.741 -2.779; O -0.972 0.624 -1.569; H -3.510 0.664 2.702; H -4.128 2.098 1.848; H -2.656 2.191 2.846; H -3.702 2.052 -0.390; H -1.944 2.478 -3.200; H -2.688 0.911 -3.485; H -3.616 2.195 -2.668; C 4.122 0.835 -0.089; C 2.838 0.072 0.011; O 1.784 0.783 -0.013; C 2.880 -1.322 0.106; C 1.778 -2.186 0.146; C 2.019 -3.662 0.233; O 0.559 -1.842 0.112; H 4.997 0.200 0.026; H 4.161 1.324 -1.066; H 4.134 1.622 0.666; H 3.858 -1.778 0.130; H 1.538 -4.047 1.135; H 1.541 -4.151 -0.618; H 3.077 -3.915 0.250; O 1.311 2.240 -2.560; H 0.540 1.665 -2.598; H 1.647 2.078 -1.673"}}, {"species": "Zn(acac)2", "name": "bis(acetylacetonato)zinc", "formula": "C10H14O4Zn", "spin": "singlet", "starts_relaxed": {"by the learned potential": 32, "by DFT, until clearly higher": 1}, "in_PBE0-D3(BJ)": {"bonds_to_the_centre": [{"ligand": "acac", "count": 2, "binds": "by 2 of its 2 possible donor atoms", "distances_Å": {"Zn–O": [1.937, 1.938]}, "sum_of_those_bonds'_orders": 0.42, "ligand's_intrinsic_charge_e": -0.77}], "angles_degrees": {"O–Zn–O": [97, 116]}, "centre's_charge_e": {"intrinsic": 1.53, "Bader": 1.39}, "dipole_moment_D": 0.0, "highest_filled_level_eV": -6.66, "orbital_gap_eV": 5.4, "zero_point_energy_kJ_per_mol": 592.5, "entropy_at_298_K_J_per_mol_K": 556, "strongest_harmonic_infrared_bands_[cm⁻¹,km/mol]": [[1449, 467], [1474, 150], [1509, 410], [1575, 941], [1645, 1249]], "atoms_Å": "Zn 0.000 0.000 0.000; C -3.290 -1.869 1.816; C -2.188 -0.886 1.556; O -1.479 -1.131 0.536; C -2.027 0.196 2.430; C -1.056 1.200 2.333; C -1.033 2.287 3.365; O -0.166 1.290 1.436; H -2.858 -2.865 1.930; H -3.947 -1.903 0.944; H -3.874 -1.622 2.700; H -2.718 0.263 3.258; H -1.147 3.251 2.867; H -1.812 2.171 4.115; H -0.056 2.292 3.852; C 3.704 -1.571 -1.196; C 2.396 -0.840 -1.245; O 1.721 -0.873 -0.173; C 2.026 -0.195 -2.431; C 0.846 0.528 -2.646; C 0.616 1.155 -3.988; O -0.078 0.715 -1.800; H 4.316 -1.150 -0.395; H 3.518 -2.616 -0.940; H 4.250 -1.519 -2.135; H 2.716 -0.262 -3.259; H 0.484 2.231 -3.859; H 1.431 0.969 -4.685; H -0.316 0.767 -4.406"}}, {"species": "H2O", "name": "water", "formula": "H2O", "smiles": "O", "spin": "singlet"}], "notes_on_the_results": {"remarks": ["In the lowest form found, OH2 is only loosely held, over 1.3 times the sum of the covalent radii from the centre."]}, "run_times": ["search over shapes, conformers and spins, with the learned potential OrbMol-v2, 3 runs (3 to 32 atoms): 13 to 306 s each on 4 vCPUs (AMD EPYC).", "PBE0-D3(BJ) relaxations and vibrations, in the DFT code, 2 runs (29 to 32 atoms): 352 to 735 s each on 16 vCPUs (AMD EPYC).", "single points in four functionals, with PBE0's charges and bond orders, in the DFT code, 2 runs (29 to 32 atoms): 192 to 254 s each on 16 vCPUs (AMD EPYC).", "PBE0-D3(BJ) relaxations and vibrations, in the DFT code (3 atoms): 7 s on 4 vCPUs (AMD EPYC).", "single points in four functionals, with PBE0's charges and bond orders, in the DFT code (3 atoms): 13 s on 4 vCPUs (AMD EPYC).", "CCSD(T) in a triple-zeta basis, and MP2 in a quadruple-zeta one, in the DFT code, 2 runs (29 to 32 atoms): 56 to 78 s each on one H200.", "CCSD(T) in a triple-zeta basis, and MP2 in a quadruple-zeta one, in the DFT code (3 atoms): 3 s on 4 vCPUs (AMD EPYC).", "PBE0-D3(BJ) single points of the two unrelaxed fragments, in the DFT code (29 atoms): 45 s on 8 vCPUs (AMD EPYC)."]}